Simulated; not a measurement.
{"formula": "Y3BiS2", "space_group": "P-3m1", "property": "band gap", "method": {"name": "HSE06, without phonons or spin–orbit coupling, but for the values that name the coupling", "program": "dft", "known_error": "In our tests HSE06 closed several narrow gaps, of up to 0.3 eV, and an optical one of 0.75 eV. A zero can also be false where the real crystal has a lower symmetry."}, "notes": ["The calculation keeps the crystal's symmetry, so it could miss a gap that needs orbitals or charges to order, or atoms to pair."], "values": {"band_gap_eV": 0.0, "band_gap_with_spin_orbit_eV": 0.0}, "structure": {"cell": {"a": 4.091, "c": 10.04}, "sites": [["Y", "1a", 0, 0, 0], ["Y", "2d", "1/3", "2/3", 0.3022], ["Bi", "1b", 0, 0, 0.5], ["S", "2d", "1/3", "2/3", 0.8473]], "relaxed_in": "r²SCAN", "starting_structure": "a calculated one from the Open Quantum Materials Database"}, "ground_state": {"method": "r²SCAN", "program": "dft", "energy_above_hull_meV_per_atom": 67, "band_gap_eV": 0.0, "band_gap_with_spin_orbit_eV": 0.0, "magnetic_order": "none"}, "notes_on_the_results": {"notes": ["When HSE06 is made self-consistent with spin–orbit coupling, there is still no gap."]}, "run_times": {"this_property": ["HSE06 single point with band energies (6 atoms, 144 k-points, bands at 6 k-points): 23 s on 16 vCPUs (AMD EPYC).", "r²SCAN+SOC single point with band energies (6 atoms, 243 k-points, with a search for the band edges over many further k-points): 9 s on 16 vCPUs (AMD EPYC).", "HSE06+SOC single point with band energies (6 atoms, 144 k-points, bands at 2 k-points): 2.5 min on 16 vCPUs (AMD EPYC).", "Together these used 48 vCPU-minutes."]}}